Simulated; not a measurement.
{"formula": "Li4TiOsO6", "space_group": "C2", "property": "effective masses", "method": {"name": "r²SCAN without spin–orbit coupling or phonons, as the bare bands' conductivity masses, averaged over each edge's carriers at 300 K", "program": "The DFT code and BoltzTraP2 26.3.1"}, "notes": ["A carrier's mass is the harmonic mean over directions.", "The distance to the next band is the least at one k-point, among the states within 0.1 eV of the edge.", "The masses are averaged over magnetic domains.", "Spin–orbit coupling on its heavy atoms can change the masses markedly.", "The moments are held in their order, which a real crystal may have lost at 300 K. Another order, even of nearly the same energy, can halve or double a heavy mass.", "The remaining notes are on the crystal's structure and ground state.", "With spin–orbit coupling a gap in r²SCAN is usually too narrow, so it needn't be nearer the real one than the gap without.", "The magnetic orders were compared without spin–orbit coupling, which is strong on Os, and can change which is lowest.", "r²SCAN can choose the wrong magnetic order, or give one to a crystal that really has none."], "caution": "Some of these results are doubtful; see the notes after them.", "structure": {"cell": {"a": 5.083, "b": 8.584, "c": 5.147, "beta": 108.74}, "sites": [["Li", "2a", 0, 0, 0], ["Li", "2a", 0, 0.323, 0], ["Li", "2a", 0, 0.6601, 0], ["Li", "2b", 0, 0.1593, 0.5], ["Ti", "2b", 0, 0.8092, 0.5], ["Os", "2b", 0, 0.5022, 0.5], ["O", "4c", 0.2423, 0.8345, 0.2751], ["O", "4c", 0.2455, 0.4882, 0.2752], ["O", "4c", 0.2447, 0.6636, 0.7544]], "relaxed_in": "r²SCAN", "starting_structure": "a calculated one from the Open Quantum Materials Database"}, "values": {"electron_mass_mₑ": 17, "electron_masses_by_direction_mₑ": {"at 6° from [101]": 14, "along b": 15, "at 5° from [10−1]": 28}, "electron_density_of_states_mass_mₑ": 11, "effective_density_of_conduction_states_at_300_K_per_cm3": 9.7e+20, "distance_to_the_next_conduction_band_of_its_spin_eV": 0.06, "hole_mass_mₑ": 5.0, "hole_masses_by_direction_mₑ": {"at 6° from [101]": 2.6, "along b": 5.4, "at 5° from [10−1]": 28}, "hole_density_of_states_mass_mₑ": 6.8, "effective_density_of_valence_states_at_300_K_per_cm3": 4.4e+20, "distance_to_the_next_valence_band_of_its_spin_eV": 0.31}, "ground_state": {"method": "r²SCAN", "program": "dft", "energy_above_hull_meV_per_atom": 41, "magnetic_order": "antiferromagnetic"}, "notes_on_the_results": {"notes": ["The gap of these bands, 1.07 eV, is well under HSE06's, 2.18, so their edges may be other states than the real ones, or have other shapes.", "The magnetic cell is twice as large as the crystal's primitive cell. That folds the bands, so the next band can be the same one, brought from another wavevector.", "The remaining notes are on the crystal's structure and ground state.", "Without a U, the gap in r²SCAN of a compound with moments on an open d shell can be several times too narrow.", "By the formula's charges, its Os has four 5d electrons, and in an octahedron spin–orbit coupling usually leaves such an ion with no moment (J = 0). So the real crystal may well have no moments on Os, and no order of them. In our tests K₂OsBr₆ and Ba₂YIrO₆ kept their moments even with the coupling, though both are really non-magnetic (Warzanowski et al., doi:10.1103/PhysRevB.108.125120, 2023; and Hammerath et al., arXiv:1707.06027, 2017)."], "on_the_method": {"known_error": "We have no test on magnets or on bands as narrow as its electrons' and holes', whose masses depend strongly on the functional, and whose real carriers often hop as small polarons."}}, "run_times": {"this_property": ["r²SCAN single point with band energies, 4 runs (24 atoms, 224 k-points, spin-polarised): from 62 s (bands at 298 k-points) to 2.1 min (bands at 320 k-points) on 16 vCPUs, summing to 6.8 min.", "BoltzTraP2, band interpolation and Boltzmann transport (24 atoms, 10 bands, 404 irreducible k-points): 6 s on 4 vCPUs (AMD EPYC).", "Together these used 1.8 vCPU-hours."]}}